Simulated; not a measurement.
{"formula": "Ti3Co5B2", "space_group": "P4/mbm", "property": "a calculation that gave no result", "of": {"calculation": "magnetocrystalline anisotropy", "settings": {"functional": "r2SCAN", "self-consistent": false}}, "method": {"name": "magnetocrystalline anisotropy, for the crystal as relaxed in r²SCAN", "program": "dft"}, "notes": ["The remaining notes are on the crystal's structure and ground state.", "r²SCAN puts the magnetic metals Cr, Fe and Co too low in energy beside many of their compounds, so one that has been made can seem unstable, most of all where that element is among its competing phases.", "r²SCAN can give a metal moments that are too large, or that the real one lacks, and can choose the wrong order."], "caution": "The crystal's structure or ground state is in some doubt; see the notes after the results.", "structure": {"cell": {"a": 8.576, "c": 2.943}, "sites": [["Ti", "2a", 0, 0, 0], ["Ti", "4g", 0.1749, 0.6749, 0], ["Co", "2c", 0, 0.5, 0.5], ["Co", "8j", 0.0692, 0.2201, 0.5], ["B", "4g", 0.3784, 0.8784, 0]], "relaxed_in": "r²SCAN", "starting_structure": "a measured one from the Crystallography Open Database"}, "ground_state": {"method": "r²SCAN", "program": "dft", "energy_above_hull_meV_per_atom": 15, "magnetic_order": "antiferromagnetic"}, "notes_on_the_results": {"notes": ["The anisotropy is not settled, since the spins' response to spin–orbit coupling comes out unstable. An unstable response may be the method's fault, or the calculated collinear order may be no minimum.", "The remaining notes are on the crystal's structure and ground state.", "In its magnetic order, a distortion strains the crystal by up to 1.0% and shifts atoms by up to 0.02 Å, which is averaged out in the structure that is given."]}, "run_times": {"this_calculation": ["r²SCAN single point with force-theorem magnetic anisotropy, stopped by an error, 3 runs (40 atoms, 117 k-points, spin-polarised): 4.4 to 18 min each on 16 vCPUs (AMD EPYC), summing to 33 min."]}}